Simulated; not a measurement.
{"formula": "V6Cr5Mn", "space_group": "Immm", "property": "Bader charges", "method": {"name": "r²SCAN, with Bader's analysis of the density", "program": "our DFT code", "known_error": "In our tests on over 100 crystals, our DFT code's and VASP's mean charges of an element differed by 0.01 e in the median, and by about 0.3 e at most, in perchlorates, where our DFT code's match a calculation with all the electrons."}, "notes": ["A Bader charge is not an oxidation state: in a salt it's usually smaller, and in an alloy it also counts how the atoms share the space.", "Our own script averages the atoms' charges, and gives any maximum of the density on a bond between two like atoms of a non-metal or metalloid to those atoms.", "Electrons between the atoms, as in an electride, count as an atom's unless the density has a maximum there.", "The remaining notes are on the crystal's structure and ground state.", "r²SCAN puts the magnetic metals Cr, Fe and Co too low in energy beside many of their compounds, so one that has been made can seem unstable, most of all where that element is among its competing phases.", "r²SCAN can give a metal moments that are too large, or that the real one lacks, and can choose the wrong order."], "values": {"mean_charges_e": {"V": 0.49, "Cr": -0.42, "Mn": -0.84}, "mean_basin_volumes_Å3": {"V": 11.4, "Cr": 13.8, "Mn": 15.0}}, "structure": {"cell": {"a": 4.161, "b": 5.88, "c": 12.47}, "sites": [["V", "4g", 0, 0.2497, 0], ["V", "8l", 0, 0.2503, 0.3331], ["Cr", "2b", 0, 0.5, 0.5], ["Cr", "4i", 0, 0, 0.1666], ["Cr", "4j", 0.5, 0, 0.334], ["Mn", "2c", 0.5, 0.5, 0]], "relaxed_in": "r²SCAN", "starting_structure": "a calculated one from the Alexandria database"}, "ground_state": {"method": "r²SCAN", "program": "our DFT code", "energy_above_hull_meV_per_atom": 17, "magnetic_order": "ferrimagnetic"}, "run_times": {"this_property": ["Our DFT code, r²SCAN single point with Bader charges (12 atoms, 560 k-points, spin-polarised): 54 s on 16 vCPUs (AMD EPYC)."]}}